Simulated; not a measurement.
{"subject": "A step of wet etching: the Ge–Ge bond of Ge(OH)₂–Ge on an edge of a ten-atom cage cut from germanium and capped with H, as on a (100) face, attacked in water by OH⁻, with 3 further water molecules", "context": "The cluster is a free molecule that stands for one site of germanium, with no lattice to hold it. The etchant is met in TMAH, KOH and ammonia baths. Clusters and etchants are crossed systematically, so this needn't be a workable etch, and one step's rate isn't a film's etch rate.", "cluster_smiles": "[OH][Ge:1]1([OH])[GeH]2[GeH2][GeH]3[GeH2][GeH]([GeH2]2)[GeH2][GeH:2]1[GeH2]3", "etchant_smiles": "[OH-:3]", "numbered_atoms": "1 is the centre, 2 leaves it, and 3 or an atom like it attacks. Protons on N, O, S and halogens are free to move, so the names are of the starting forms.", "total_charge": -1, "method": {"search": "A learned potential (OrbMol-v2), with a correction for the solvent that we fitted to DFT, searched at random for the complexes, intermediates and saddles, with protons passing directly or by way of the other molecules. It kept only paths on which the named etchant breaks the named bond, though a water may bind the centre too, and which leave the cluster's other bonds whole. So an attack by another of the molecules, on another bond or on a capping group may be faster. Most of that search ran on a quicker network that we taught to copy the potential, which then refined the lowest. All structures are closed shells, so no path by way of radicals, or of the solid's own electrons and holes, was searched.", "structures_and_vibrations": "B3LYP-D4 in PySCF, in a C-PCM continuum of water with SMD's radii (but at least 2 Å for metals), then converged the lowest candidates, followed each saddle downhill to both its ends by relaxations in short steps, and gave the vibrations, by differences of its forces. Its basis is def2-SVP on H to F, and def2-TZVP on heavier atoms without the main groups' f functions, with diffuse functions on N, chalcogens and halogens. Every structure, vibration and energy here is from DFT or beyond. ", "energies": "Final energies are single points by PySCF, in the def2-TZVPD basis with density fitting, in SMD's continuum of water at 25 °C, with SMD18's radii for Br and I and at least 2 Å for each metal. Elements past Kr have def2's scalar-relativistic core potentials, and there is no other relativity, no spin–orbit coupling and no counterpoise correction. The second continuum is C-PCM, with 1.2 times the van der Waals radii (1.32 Å for H, and at least 2.4 Å for metals) and no surface tensions. The values in a vacuum are on the same structures. There most ions with two or more negative charges don't bind their last electrons, which only the basis holds in.", "charges_and_bond_orders": "Charges, Wiberg's bond orders (both in intrinsic atomic orbitals) and frontier levels are ωB97M-V's in SMD. Atoms are numbered by their lines in that point's own structure, and angles are in degrees.", "free_energies": "A free energy adds to each method's energy the zero-point and thermal terms of a rigid rotor and harmonic oscillator, with Grimme's free-rotor entropy for soft modes, at 1 mol/L. Each state is the lowest arrangement that was found for it, with no symmetry number or entropy of conformers, so values are for one bond. Changes of conformer and of hydrogen bonds, the moves of protons away from an intermediate's centre or within the reactants' and products' complexes, and a metal's uptake of water are all taken to be fast.", "barriers_and_rates": "The barrier is the largest rise in free energy along the path, from the separate reactants, their complex, or any intermediate that is reached before that rise's top. B3LYP-D4, with estimated thermal terms, judges which minima off the path are so reached. But where such a minimum seemed deep enough to raise the barrier, and its way in lay within about 30 kJ/mol of that top, ωB97M-V at 25 °C settles it for all methods. Every method's barrier is along the path that is lowest by ωB97M-V, which needn't be its own lowest. Rates are Eyring's, with no tunnelling or recrossing. The continuum is that of pure water at 25 °C at every temperature, which is a rough stand-in for a hot or concentrated bath, and its own entropy is counted in the energy. Bringing molecules together costs a gas's entropy here, so a barrier from the separate reactants probably grows too fast with temperature, by roughly 15 kJ/mol in 100 K, and these rates give no reliable activation energy."}, "known_errors": "These calculations missed their check against measurements, in every method. On 31 measured rates of molecules in water, ωB97M-V's barriers are 13 kJ/mol (17%) off on average, which is over a hundredfold in rate. It orders 49 of 53 clearly different pairs of molecules' rates rightly, but its differences are about as far off as the measured ones are large. Against 19 etch rates of Si, Ge and their compounds, each taken as one site's barrier, it's 27 kJ/mol (30%) off, and orders only 16 of 21 clear pairs rightly, so it doesn't predict selectivities. Its 22 activation energies are 30 kJ/mol (51%) too low on average. No molecule tested an oxidation, fluoride's attack on Si, or any bond of Si or Ge but Si–O, and nothing tested HfO₂, ZrO₂, a low-k film or any III–V compound but AlN. For bonds of Ge, ωB97M-V rightly makes SiGe slower than Si in TMAH, but with a barrier 40 kJ/mol (46%) too high. That of Ge in H₂O₂ is 57 (83%) too high, which wrongly makes it slower than Si there, though it really etches far faster. Water's own path also runs in such a bath, so a barrier above water's doesn't mean that this etchant slows the step. In our own tests, three new searches in place of the one, with an earlier and less thorough way of following them up, moved 102 barriers by 4 kJ/mol (6%) on average, 13 of them by over 10, and by at most 26. Converging and vibrating the structures again in a triple-zeta basis on every atom moved 21 smaller cases' barriers by 1.2 kJ/mol (1.4%) on average, and by at most 4. The forces leave out the grid's response. Adding it, on a finer grid, moved 34 structures' free energies by 0.3 kJ/mol on average (0.4% of a typical barrier), and by at most 3.", "separate_reactants": {"about": "The zero of every level is the cluster alone at 1 mol/L, and the etchant together with its waters at 1 mol/L, each in the continuum.", "cluster": {"centre": "Ge2", "centre's_charge": 0.94, "centre's_neighbours": [{"atoms": "Ge2–Ge11", "group": "GeH(Ge)(Ge), which leaves", "length_ang": 2.446, "bond_order": 0.92, "charge": -0.0}, {"atoms": "Ge2–O1", "group": "OH", "length_ang": 1.838, "bond_order": 0.74, "charge": -0.89, "hydrogen_bonds_accepted": 0, "angle_from_the_leaving_atom": 111}, {"atoms": "Ge2–O3", "group": "OH", "length_ang": 1.838, "bond_order": 0.74, "charge": -0.89, "hydrogen_bonds_accepted": 0, "angle_from_the_leaving_atom": 111}, {"atoms": "Ge2–Ge4", "group": "GeH(Ge)(Ge)", "length_ang": 2.438, "bond_order": 0.95, "charge": 0.03, "angle_from_the_leaving_atom": 116}], "highest_filled_eV": -8.68, "lowest_empty_eV": 0.854}, "etchant_with_its_waters": {"molecules": "OH⁻ + 3 H₂O", "highest_filled_eV": -9.85}}, "mechanism": "associative: the centre takes a new group, and the bond breaks afterwards", "lowest_path_found": [{"point": "the reactants' complex", "molecules": "Ge₁₀H₁₅O₂⁻ + 4 H₂O", "free_energy_at_25_C_kJ_per_mol": {"ωB97M-V": 5.9, "PBE0-D3(BJ)": 1.0, "r²SCAN-D4": -2.2, "LC-ωPBE-D3(BJ)": 6.8, "ωB97M-V in C-PCM": 5.9}, "energy_without_thermal_terms_by_ωB97M-V_kJ_per_mol": -65.3, "centre": "Ge2", "centre's_charge": 0.95, "centre's_neighbours": [{"atoms": "Ge2–Ge11", "group": "GeH(Ge)(Ge), which leaves", "length_ang": 2.454, "bond_order": 0.9, "charge": -0.01}, {"atoms": "Ge2–O1", "group": "OH", "length_ang": 1.869, "bond_order": 0.65, "charge": -0.86, "hydrogen_bonds_accepted": 1, "angle_from_the_leaving_atom": 106}, {"atoms": "Ge2–O3", "group": "O", "length_ang": 1.761, "bond_order": 0.93, "charge": -0.96, "hydrogen_bonds_accepted": 3, "angle_from_the_leaving_atom": 114}, {"atoms": "Ge2–Ge4", "group": "GeH(Ge)(Ge)", "length_ang": 2.456, "bond_order": 0.9, "charge": -0.02, "angle_from_the_leaving_atom": 112}]}, {"point": "saddle 1", "what": "Between the two ends of its descents, Ge2–O14 forms.", "unstable_mode_per_cm": "56i", "that_mode_mostly_changes": ["Ge2–O14"], "free_energy_at_25_C_kJ_per_mol": {"ωB97M-V": 37.8, "PBE0-D3(BJ)": 41.7, "r²SCAN-D4": 32.0, "LC-ωPBE-D3(BJ)": 43.7, "ωB97M-V in C-PCM": 36.7}, "energy_without_thermal_terms_by_ωB97M-V_kJ_per_mol": -35.2, "centre": "Ge2", "centre's_charge": 0.97, "centre's_neighbours": [{"atoms": "Ge2–Ge11", "group": "GeH(Ge)(Ge), which leaves", "length_ang": 2.452, "bond_order": 0.91, "charge": 0.0}, {"atoms": "Ge2–O1", "group": "OH", "length_ang": 1.821, "bond_order": 0.75, "charge": -0.87, "hydrogen_bonds_accepted": 0, "angle_from_the_leaving_atom": 118}, {"atoms": "Ge2–O3", "group": "OH", "length_ang": 1.859, "bond_order": 0.67, "charge": -0.91, "hydrogen_bonds_accepted": 0, "angle_from_the_leaving_atom": 104}, {"atoms": "Ge2–Ge4", "group": "GeH(Ge)(Ge)", "length_ang": 2.454, "bond_order": 0.91, "charge": -0.0, "angle_from_the_leaving_atom": 114}, {"atoms": "Ge2–O14", "group": "OH", "length_ang": 2.879, "bond_order": 0.09, "charge": -0.94, "hydrogen_bonds_accepted": 3, "angle_from_the_leaving_atom": 87}]}, {"point": "intermediate 1", "what": "an adduct", "molecules": "Ge₁₀H₁₇O₃⁻ + 3 H₂O", "free_energy_at_25_C_kJ_per_mol": {"ωB97M-V": 29.3, "PBE0-D3(BJ)": 38.0, "r²SCAN-D4": 26.3, "LC-ωPBE-D3(BJ)": 39.1, "ωB97M-V in C-PCM": 16.3}, "energy_without_thermal_terms_by_ωB97M-V_kJ_per_mol": -56.5, "centre": "Ge2", "centre's_charge": 0.97, "centre's_neighbours": [{"atoms": "Ge2–Ge11", "group": "GeH(Ge)(Ge), which leaves", "length_ang": 2.463, "bond_order": 0.9, "charge": -0.0}, {"atoms": "Ge2–O1", "group": "OH", "length_ang": 2.045, "bond_order": 0.45, "charge": -0.91, "hydrogen_bonds_accepted": 1, "angle_from_the_leaving_atom": 93}, {"atoms": "Ge2–O3", "group": "OH", "length_ang": 1.986, "bond_order": 0.51, "charge": -0.9, "hydrogen_bonds_accepted": 1, "angle_from_the_leaving_atom": 89}, {"atoms": "Ge2–Ge4", "group": "GeH(Ge)(Ge)", "length_ang": 2.454, "bond_order": 0.91, "charge": 0.01, "angle_from_the_leaving_atom": 113}, {"atoms": "Ge2–O13", "group": "OH", "length_ang": 1.868, "bond_order": 0.67, "charge": -0.85, "hydrogen_bonds_accepted": 1, "angle_from_the_leaving_atom": 129}]}, {"point": "saddle 2", "what": "Between the two ends of its descents, Ge2–Ge11 breaks.", "unstable_mode_per_cm": "62i", "that_mode_mostly_changes": ["Ge2–Ge11"], "free_energy_at_25_C_kJ_per_mol": {"ωB97M-V": 54.9, "PBE0-D3(BJ)": 57.9, "r²SCAN-D4": 50.1, "LC-ωPBE-D3(BJ)": 80.0, "ωB97M-V in C-PCM": 28.3}, "energy_without_thermal_terms_by_ωB97M-V_kJ_per_mol": -22.5, "centre": "Ge2", "centre's_charge": 1.25, "centre's_neighbours": [{"atoms": "Ge2–Ge11", "group": "GeH(Ge)(Ge), which leaves", "length_ang": 3.154, "bond_order": 0.26, "charge": -0.35}, {"atoms": "Ge2–O1", "group": "OH", "length_ang": 1.841, "bond_order": 0.68, "charge": -0.83, "hydrogen_bonds_accepted": 1, "angle_from_the_leaving_atom": 81}, {"atoms": "Ge2–O3", "group": "OH", "length_ang": 1.857, "bond_order": 0.65, "charge": -0.86, "hydrogen_bonds_accepted": 1, "angle_from_the_leaving_atom": 166}, {"atoms": "Ge2–Ge4", "group": "GeH(Ge)(Ge)", "length_ang": 2.45, "bond_order": 0.9, "charge": 0.02, "angle_from_the_leaving_atom": 90}, {"atoms": "Ge2–O13", "group": "OH", "length_ang": 1.829, "bond_order": 0.71, "charge": -0.83, "hydrogen_bonds_accepted": 1, "angle_from_the_leaving_atom": 81}]}, {"point": "intermediate 2", "what": "an intermediate with the bond broken and a new group on the centre", "molecules": "Ge₁₀H₁₇O₃⁻ + 3 H₂O", "free_energy_at_25_C_kJ_per_mol": {"ωB97M-V": 30.3, "PBE0-D3(BJ)": 31.9, "r²SCAN-D4": 24.3, "LC-ωPBE-D3(BJ)": 55.3, "ωB97M-V in C-PCM": 13.9}, "energy_without_thermal_terms_by_ωB97M-V_kJ_per_mol": -42.7, "centre": "Ge2", "centre's_charge": 1.36, "centre's_neighbours": [{"atoms": "Ge2–Ge11", "group": "GeH(Ge)(Ge), which leaves", "length_ang": 4.365, "bond_order": 0, "charge": -0.39}, {"atoms": "Ge2–O1", "group": "OH", "length_ang": 1.822, "bond_order": 0.7, "charge": -0.85, "hydrogen_bonds_accepted": 1, "angle_from_the_leaving_atom": 45}, {"atoms": "Ge2–O3", "group": "OH", "length_ang": 1.803, "bond_order": 0.76, "charge": -0.9, "hydrogen_bonds_accepted": 0, "angle_from_the_leaving_atom": 97}, {"atoms": "Ge2–Ge4", "group": "GeH(Ge)(Ge)", "length_ang": 2.445, "bond_order": 0.89, "charge": -0.03, "angle_from_the_leaving_atom": 83}, {"atoms": "Ge2–O13", "group": "OH", "length_ang": 1.797, "bond_order": 0.78, "charge": -0.9, "hydrogen_bonds_accepted": 0, "angle_from_the_leaving_atom": 147}]}, {"point": "saddle 3", "what": "Between the two ends of its descents, H39 moves from O16 to Ge11.", "unstable_mode_per_cm": "1290i", "that_mode_mostly_changes": ["O16–H39", "Ge11–H39"], "free_energy_at_25_C_kJ_per_mol": {"ωB97M-V": 76.0, "PBE0-D3(BJ)": 74.1, "r²SCAN-D4": 58.5, "LC-ωPBE-D3(BJ)": 89.0, "ωB97M-V in C-PCM": 65.8}, "energy_without_thermal_terms_by_ωB97M-V_kJ_per_mol": 14.5, "centre": "Ge2", "centre's_charge": 1.34, "centre's_neighbours": [{"atoms": "Ge2–Ge11", "group": "GeH₂(Ge)(Ge), which leaves", "length_ang": 4.071, "bond_order": 0, "charge": -0.15}, {"atoms": "Ge2–O1", "group": "OH", "length_ang": 1.824, "bond_order": 0.73, "charge": -0.89, "hydrogen_bonds_accepted": 0, "angle_from_the_leaving_atom": 147}, {"atoms": "Ge2–O3", "group": "OH", "length_ang": 1.842, "bond_order": 0.67, "charge": -0.85, "hydrogen_bonds_accepted": 1, "angle_from_the_leaving_atom": 89}, {"atoms": "Ge2–Ge4", "group": "GeH(Ge)(Ge)", "length_ang": 2.445, "bond_order": 0.89, "charge": -0.02, "angle_from_the_leaving_atom": 88}, {"atoms": "Ge2–O16", "group": "O", "length_ang": 1.759, "bond_order": 0.87, "charge": -0.91, "hydrogen_bonds_accepted": 3, "angle_from_the_leaving_atom": 45}], "other_changing_bonds": [{"atoms": "Ge11–H39", "length_ang": 1.756, "bond_order": 0.62}, {"atoms": "O16–H39", "length_ang": 1.334, "bond_order": 0.31}]}, {"point": "the products' complex", "molecules": "Ge₁₀H₁₇O₃⁻ + 3 H₂O", "free_energy_at_25_C_kJ_per_mol": {"ωB97M-V": 14.2, "PBE0-D3(BJ)": 26.2, "r²SCAN-D4": 9.4, "LC-ωPBE-D3(BJ)": 21.7, "ωB97M-V in C-PCM": 18.6}, "energy_without_thermal_terms_by_ωB97M-V_kJ_per_mol": -50.8, "centre": "Ge2", "centre's_charge": 1.33, "centre's_neighbours": [{"atoms": "Ge2–Ge11", "group": "GeH₂(Ge)(Ge), which leaves", "length_ang": 5.24, "bond_order": 0, "charge": 0.15}, {"atoms": "Ge2–O1", "group": "OH", "length_ang": 1.832, "bond_order": 0.7, "charge": -0.9, "hydrogen_bonds_accepted": 0}, {"atoms": "Ge2–O3", "group": "OH", "length_ang": 1.827, "bond_order": 0.7, "charge": -0.93, "hydrogen_bonds_accepted": 0}, {"atoms": "Ge2–Ge4", "group": "GeH(Ge)(Ge)", "length_ang": 2.443, "bond_order": 0.87, "charge": -0.05}, {"atoms": "Ge2–O14", "group": "O", "length_ang": 1.742, "bond_order": 0.95, "charge": -1.02, "hydrogen_bonds_accepted": 2}]}], "barrier": {"at_25_C_kJ_per_mol": {"ωB97M-V": 76.0, "PBE0-D3(BJ)": 74.1, "r²SCAN-D4": 60.7, "LC-ωPBE-D3(BJ)": 89.0, "ωB97M-V in C-PCM": 65.8}, "range_over_the_methods_kJ_per_mol": 28.3, "that_range_as_percent_of_ωB97M-V's_barrier": 37, "by_ωB97M-V_it_runs": "from the separate reactants to saddle 3", "its_parts_by_ωB97M-V_kJ_per_mol": {"energy_in_a_vacuum": -67.8, "the_continuum": 82.3, "zero_point_energy": 1.2, "thermal_enthalpy": -2.5, "minus_T_times_entropy": 62.8}, "the_same_rise_by_the_structures'_B3LYP-D4_kJ_per_mol": 87.7}, "rates": [{"celsius": 25, "barrier_by_ωB97M-V_kJ_per_mol": 76.0, "log10_of_the_rate_per_second_with_1_mol_per_L_of_etchant": {"ωB97M-V": -0.5, "PBE0-D3(BJ)": -0.2, "r²SCAN-D4": 2.2, "LC-ωPBE-D3(BJ)": -2.8, "ωB97M-V in C-PCM": 1.3}, "log10_of_the_dilute_rate_constant_from_the_separate_reactants_by_ωB97M-V_L_per_mol_s": -0.5}, {"celsius": 80, "barrier_by_ωB97M-V_kJ_per_mol": 87.5, "log10_of_the_rate_per_second_with_1_mol_per_L_of_etchant": {"ωB97M-V": -0.1, "PBE0-D3(BJ)": 0.2, "r²SCAN-D4": 2.5, "LC-ωPBE-D3(BJ)": -2.0, "ωB97M-V in C-PCM": 1.4}}], "net_reaction": {"about": "That bond's reaction with the neutral reagent, between separate molecules in the continuum with no explicit water, each at 1 mol/L but for water, which is pure. Against eight measured equilibria, ωB97M-V's net reactions are 28 kJ/mol (109%) too favourable for the four in which HF replaces a borate's OH, and 6 (47%) off on average for the rest.", "smiles": "O + [OH][Ge]1([OH])[GeH]2[GeH2][GeH]3[GeH2][GeH]([GeH2]2)[GeH2][GeH]1[GeH2]3 >> [OH][Ge]([OH])([OH])[GeH]1[GeH2][GeH]2[GeH2][GeH2][GeH2][GeH]([GeH2]2)[GeH2]1", "free_energy_at_25_C_kJ_per_mol": {"ωB97M-V": 18.5, "PBE0-D3(BJ)": 28.2, "r²SCAN-D4": 16.5, "LC-ωPBE-D3(BJ)": 24.4, "ωB97M-V in C-PCM": 23.8}, "energy_without_thermal_terms_by_ωB97M-V_kJ_per_mol": -5.0}, "starts_in_the_search": 8389, "series": ["M(OH)₂–M′ in a ten-atom cage, as on a (100) face, in which what changes is the elements", "Ge(OH)₂–Ge on an edge of a ten-atom cage cut from germanium and capped with H, as on a (100) face with each etchant"], "structures_ang": {"the separate cluster": ["O 0.744 -0.581 3.675", "Ge 0.853 0.469 2.171", "O 1.845 1.927 2.690", "Ge 2.193 -0.751 0.541", "Ge 2.429 0.721 -1.391", "Ge 0.223 1.347 -2.233", "Ge -1.005 -0.670 -2.850", "Ge -1.283 -2.104 -0.893", "Ge 0.916 -2.745 -0.048", "Ge -2.550 -0.899 0.813", "Ge -1.373 1.151 1.421", "Ge -1.037 2.571 -0.536", "H 0.051 -0.264 4.275", "H 1.291 2.597 3.122", "H 3.566 -1.108 1.164", "H 3.226 -0.008 -2.500", "H 3.242 1.978 -0.998", "H 0.399 2.252 -3.482", "H -0.246 -1.434 -3.964", "H -2.391 -0.291 -3.429", "H -2.064 -3.385 -1.290", "H 0.780 -3.665 1.190", "H 1.682 -3.548 -1.129", "H -2.745 -1.781 2.070", "H -3.961 -0.553 0.277", "H -2.090 1.910 2.567", "H -0.287 3.861 -0.125", "H -2.409 3.004 -1.109"], "the reactants' complex": ["O -2.412 1.281 -1.136", "Ge -0.848 1.081 -0.131", "O -0.860 2.515 0.892", "Ge -1.099 -1.019 1.117", "Ge -1.616 -2.751 -0.525", "Ge 0.188 -2.890 -2.166", "Ge 2.278 -3.432 -1.027", "Ge 2.810 -1.691 0.601", "Ge 0.999 -1.575 2.232", "Ge 3.068 0.436 -0.567", "Ge 1.003 0.997 -1.740", "Ge 0.448 -0.764 -3.339", "O 1.147 2.411 2.641", "O -4.475 1.418 0.733", "O 0.298 4.565 -0.307", "O -2.707 2.326 2.726", "H -2.505 0.555 -1.774", "H 0.392 2.431 1.980", "H -2.244 -0.898 2.157", "H -1.803 -4.127 0.162", "H -2.953 -2.422 -1.236", "H -0.142 -4.004 -3.198", "H 2.159 -4.805 -0.317", "H 3.426 -3.564 -2.060", "H 4.137 -2.044 1.328", "H 1.324 -0.523 3.325", "H 0.871 -2.935 2.965", "H 3.443 1.561 0.427", "H 4.236 0.327 -1.580", "H 1.144 2.363 -2.466", "H -0.864 -0.402 -4.080", "H 1.550 -0.894 -4.420", "H 1.203 1.483 2.916", "H -3.811 1.337 0.010", "H -3.933 1.723 1.496", "H -0.152 3.785 0.146", "H 0.716 4.173 -1.089", "H -2.452 1.566 3.270", "H -1.967 2.406 2.034"], "saddle 1": ["O -0.904 -0.477 2.923", "Ge 0.287 0.052 1.652", "O 1.608 0.357 2.925", "Ge 1.256 -1.637 0.160", "Ge 0.149 -1.749 -2.012", "Ge -0.001 0.482 -2.990", "Ge 2.273 1.299 -3.344", "Ge 3.430 1.435 -1.198", "Ge 3.528 -0.802 -0.212", "Ge 2.231 3.027 0.218", "Ge -0.056 2.240 0.597", "Ge -1.180 2.073 -1.561", "O -4.342 -0.099 1.806", "O -2.230 -0.747 0.505", "O -2.059 -3.240 1.093", "O -3.876 -2.549 3.123", "H -1.718 -0.700 2.440", "H 2.430 0.656 2.507", "H 1.279 -3.021 0.861", "H 1.014 -2.630 -2.951", "H -1.237 -2.426 -1.923", "H -0.737 0.388 -4.355", "H 3.033 0.351 -4.306", "H 2.243 2.693 -4.022", "H 4.878 1.951 -1.423", "H 4.306 -1.742 -1.166", "H 4.319 -0.763 1.120", "H 2.222 4.413 -0.475", "H 2.968 3.209 1.569", "H -0.812 3.190 1.564", "H -2.667 1.684 -1.392", "H -1.158 3.464 -2.245", "H -4.116 0.691 2.319", "H -3.506 -0.301 1.237", "H -2.308 -0.573 -0.442", "H -2.090 -2.254 0.797", "H -1.142 -3.392 1.364", "H -4.106 -1.664 2.757", "H -3.209 -2.887 2.483"], "intermediate 1": ["O -2.238 -0.878 1.127", "Ge -0.490 0.137 1.432", "O 0.913 1.428 1.986", "Ge 0.955 -1.846 1.476", "Ge 0.197 -3.454 -0.201", "Ge 0.144 -2.384 -2.398", "Ge 2.409 -1.664 -2.963", "Ge 3.181 -0.036 -1.313", "Ge 3.212 -1.133 0.871", "Ge 1.682 1.892 -1.410", "Ge -0.581 1.220 -0.779", "Ge -1.327 -0.432 -2.419", "O -1.360 0.631 3.009", "O -2.857 2.810 2.221", "O -0.215 3.886 1.768", "O -4.018 0.970 0.411", "H -3.359 0.248 0.653", "H 1.164 1.270 2.909", "H 0.962 -2.511 2.880", "H -1.210 -3.998 0.158", "H 1.143 -4.681 -0.254", "H -0.350 -3.411 -3.455", "H 2.431 -1.042 -4.383", "H 3.361 -2.888 -3.004", "H 4.624 0.412 -1.678", "H 3.807 -0.190 1.946", "H 4.166 -2.355 0.787", "H 2.212 3.036 -0.511", "H 1.706 2.437 -2.864", "H -1.527 2.447 -0.835", "H -2.788 -0.871 -2.145", "H -1.318 0.177 -3.846", "H -2.107 0.021 3.117", "H -3.324 2.321 1.506", "H -2.316 2.093 2.632", "H 0.243 3.007 1.858", "H -1.163 3.649 1.831", "H -2.152 -1.501 0.391", "H -3.811 1.184 -0.511"], "saddle 2": ["O -1.217 -0.651 -2.024", "Ge -0.453 0.899 -1.389", "O -0.552 1.781 -3.020", "Ge 1.940 0.906 -0.864", "Ge 2.402 2.039 1.251", "Ge 2.241 0.604 3.220", "Ge 3.464 -1.465 2.787", "Ge 2.370 -2.677 0.970", "Ge 2.767 -1.385 -1.060", "Ge -0.045 -2.831 1.326", "Ge -1.026 -0.553 1.352", "Ge -0.128 0.112 3.561", "O -1.671 2.067 -0.682", "O -4.247 1.879 -1.734", "O -3.941 -0.820 -2.331", "O -2.941 2.577 -4.151", "H -1.064 -1.375 -1.395", "H 0.083 1.411 -3.652", "H 2.543 1.754 -2.023", "H 3.826 2.637 1.103", "H 1.433 3.244 1.367", "H 2.906 1.367 4.400", "H 3.491 -2.332 4.073", "H 4.945 -1.173 2.430", "H 3.053 -4.063 0.788", "H 4.281 -1.287 -1.378", "H 2.096 -2.033 -2.297", "H -0.586 -3.694 0.144", "H -0.262 -3.729 2.584", "H -2.494 -0.974 1.805", "H -0.777 1.414 4.120", "H -0.229 -0.908 4.738", "H -1.782 1.846 0.258", "H -4.274 0.912 -1.920", "H -3.365 1.997 -1.313", "H -2.958 -0.773 -2.223", "H -4.238 -1.416 -1.626", "H -2.061 2.294 -3.807", "H -3.534 2.397 -3.390"], "intermediate 2": ["O 0.614 -2.301 -1.326", "Ge 1.422 -0.901 -2.166", "O 3.198 -1.181 -2.017", "Ge 0.651 1.336 -1.552", "Ge -1.779 1.414 -1.310", "Ge -2.537 1.027 0.975", "Ge -1.455 2.759 2.314", "Ge 0.906 2.176 2.520", "Ge 1.927 2.302 0.303", "Ge 1.062 -0.041 3.545", "Ge 0.364 -1.825 1.966", "Ge -2.044 -1.206 1.852", "O 1.200 -1.314 -3.901", "O 3.562 -1.224 0.735", "O -1.518 -1.313 -4.431", "O -1.995 -2.572 -2.034", "H 0.644 -2.187 -0.339", "H 3.444 -1.173 -1.061", "H 1.037 2.133 -2.828", "H -2.190 2.848 -1.736", "H -2.433 0.455 -2.329", "H -4.073 1.286 0.962", "H -2.095 2.841 3.725", "H -1.649 4.155 1.665", "H 1.632 3.263 3.365", "H 2.109 3.795 -0.079", "H 3.352 1.694 0.295", "H 2.550 -0.208 3.984", "H 0.293 0.101 4.898", "H 0.164 -2.957 3.071", "H -2.840 -2.181 0.926", "H -2.845 -1.259 3.194", "H 0.244 -1.274 -4.152", "H 3.649 -0.299 1.018", "H 2.641 -1.462 0.987", "H -1.790 -1.732 -3.576", "H -1.849 -0.403 -4.369", "H -1.058 -2.492 -1.720", "H -2.515 -2.083 -1.377"], "saddle 3": ["O 0.056 1.954 3.813", "Ge 0.022 1.441 2.063", "O -0.200 3.013 1.129", "Ge 2.080 0.341 1.332", "Ge 1.924 -2.097 1.386", "Ge 1.124 -3.153 -0.666", "Ge 2.300 -2.157 -2.559", "Ge 1.677 0.198 -2.714", "Ge 2.707 1.327 -0.814", "Ge -0.754 0.457 -2.781", "Ge -1.958 -0.546 -0.887", "Ge -1.282 -2.904 -1.007", "O -3.735 2.219 1.589", "O -2.298 3.433 -0.560", "O -1.774 -1.802 3.046", "O -1.538 0.640 1.935", "H -1.666 -0.891 2.659", "H 0.637 3.312 0.737", "H 3.111 0.784 2.405", "H 3.361 -2.600 1.682", "H 1.072 -2.511 2.612", "H 1.517 -4.654 -0.552", "H 1.920 -2.904 -3.864", "H 3.836 -2.298 -2.401", "H 2.306 0.812 -3.997", "H 2.341 2.832 -0.773", "H 4.250 1.249 -0.934", "H -1.199 -0.111 -4.161", "H -1.036 1.986 -2.885", "H -3.424 -0.588 -1.453", "H -1.598 -3.614 -2.356", "H -1.999 -3.762 0.074", "H -3.414 2.688 0.792", "H -2.183 2.841 -1.320", "H -1.502 3.267 0.005", "H 0.940 2.254 4.079", "H -0.941 -2.249 2.834", "H -2.966 1.634 1.808", "H -1.716 0.159 0.703"], "the products' complex": ["O -3.336 -1.303 0.459", "Ge -2.285 0.169 0.749", "O -3.613 1.195 1.471", "Ge -0.548 -0.247 2.417", "Ge 0.175 -2.576 2.360", "Ge 1.490 -3.022 0.357", "Ge 3.467 -1.595 0.401", "Ge 2.785 0.742 0.237", "Ge 1.297 1.313 2.085", "Ge 1.856 1.149 -1.987", "Ge 1.116 -0.898 -3.092", "Ge 0.154 -2.613 -1.651", "O -1.455 3.421 -0.584", "O -1.739 0.849 -0.758", "O -2.740 0.096 -3.050", "O -2.167 3.561 2.035", "H -2.820 -2.012 0.042", "H -3.221 2.051 1.754", "H -1.200 0.048 3.794", "H -1.068 -3.498 2.418", "H 1.017 -2.874 3.626", "H 1.926 -4.512 0.360", "H 4.261 -1.837 1.709", "H 4.413 -1.950 -0.773", "H 4.044 1.642 0.382", "H 2.145 1.342 3.383", "H 0.739 2.744 1.895", "H 0.728 2.199 -1.953", "H 2.984 1.754 -2.863", "H 0.130 -0.555 -4.239", "H -1.294 -2.244 -1.267", "H 0.061 -3.927 -2.469", "H -1.544 2.408 -0.678", "H -0.520 3.606 -0.757", "H 2.362 -1.527 -3.765", "H -2.355 0.367 -2.154", "H -1.993 -0.294 -3.528", "H -1.850 3.577 1.093", "H -1.399 3.250 2.539"]}, "run_times": ["search by a learned potential (OrbMol-v2) plus a model of solvation (39 atoms): 755 s on 32 vCPUs (AMD EPYC).", "convergence of saddles, with the descents to their ends, by B3LYP-D4 in C-PCM water, in PySCF, 3 runs (39 atoms): 5,788 to 8,290 s each on 32 vCPUs (AMD EPYC).", "relaxation of the lowest candidates by B3LYP-D4 in C-PCM water, in PySCF, 6 runs (28 to 39 atoms): 1,529 to 3,586 s each on 32 vCPUs (AMD EPYC).", "vibrations by B3LYP-D4 in C-PCM water, in PySCF, 32 runs (28 to 39 atoms): 1,775 to 4,353 s each on 32 vCPUs (AMD EPYC, Intel Xeon).", "search by a learned potential (OrbMol-v2) plus a model of solvation, 3 runs (11 to 31 atoms): 298 to 503 s each on 16 vCPUs (AMD EPYC, Intel Xeon).", "relaxation of the lowest candidates by B3LYP-D4 in C-PCM water, in PySCF, 2 runs (3 to 11 atoms): 17 to 108 s each on 4 vCPUs (AMD EPYC).", "vibrations by B3LYP-D4 in C-PCM water, in PySCF, 2 runs (3 to 11 atoms): 7 to 101 s each on 4 vCPUs (AMD EPYC).", "search by a learned potential (OrbMol-v2) plus a model of solvation (3 atoms): 10 s on 4 vCPUs (AMD EPYC).", "def2-TZVPD single points in PySCF, in four functionals in SMD water, and in ωB97M-V also in C-PCM and a vacuum, 7 runs (39 atoms): 1,038 to 1,497 s each on 32 vCPUs (AMD EPYC).", "def2-TZVPD single points in PySCF, in four functionals in SMD water, and in ωB97M-V also in C-PCM and a vacuum, 2 runs (28 to 31 atoms): 839 to 1,345 s each on 16 vCPUs (AMD EPYC, Intel Xeon).", "def2-TZVPD single points in PySCF, in four functionals in SMD water, and in ωB97M-V also in C-PCM and a vacuum, 2 runs (3 to 11 atoms): 18 to 74 s each on 4 vCPUs (AMD EPYC)."]}